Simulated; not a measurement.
{"formula": "OsBr4", "space_group": "Pbca", "property": "band gap and magnetic moments under pressure", "method": {"name": "r²SCAN+rVV10, from cells of slightly less and more volume with the shape and atoms relaxed, at 0 K", "program": "dft", "known_error": "In our tests of r²SCAN on nine mostly stiff crystals without moments, the gap's dE/d ln V was on average 1.0 eV from the measured one and its dE/dP 7 meV per GPa, though a soft crystal's error per GPa can be many times that, and those tests say nothing of a magnet's slopes."}, "notes": ["Its molecules, chains or layers are only weakly bound to one another, so the modulus, and any slope per GPa, is rough.", "The remaining notes are on the crystal's structure and ground state.", "A real form can lie above another if it is made at high pressure or temperature. DFT can also misrank two forms, as r²SCAN puts rutile above anatase, and hcp Co above bcc.", "The ground state's band edges weren't searched for again with spin–orbit coupling, so its gap with that may be too wide. The ground state's two gaps alone don't show whether spin–orbit coupling has inverted the bands.", "Without a U, the gap in r²SCAN+rVV10 of a compound with moments on an open d shell can be several times too narrow.", "The magnetic orders were compared without spin–orbit coupling, which is strong on Os, and can change which is lowest.", "r²SCAN+rVV10 can choose the wrong magnetic order, or give one to a crystal that really has none."], "caution": "Some of these results are doubtful; see the notes after them.", "values": {"gap_slope_with_pressure_meV_per_GPa": -6.1, "gap_slope_with_log_volume_eV": 0.1, "least_direct_gap_slope_with_log_volume_eV": 0.06, "log_moment_slope_with_log_volume": 0.29, "hydrostatic_bulk_modulus_GPa": 16.4}, "structure": {"cell": {"a": 6.308, "b": 12.013, "c": 14.589}, "sites": [["Os", "8c", 0.0887, 0.1318, 0.1819], ["Br", "8c", 0.0583, 0.7539, 0.4294], ["Br", "8c", 0.0749, 0.7447, 0.1889], ["Br", "8c", 0.2364, 0.5146, 0.3096], ["Br", "8c", 0.2457, 0.0075, 0.0693]], "relaxed_in": "r²SCAN+rVV10", "starting_structure": "a calculated one from the Materials Project"}, "ground_state": {"method": "r²SCAN+rVV10", "program": "dft", "energy_above_hull_meV_per_atom": 32, "band_gap_eV": 0.18, "band_gap_with_spin_orbit_eV": 0.17, "magnetic_order": "antiferromagnetic"}, "notes_on_the_results": {"notes": ["With 1% less and more volume (steps of 0.01 in ln V), and the shape and atoms relaxed, in the same magnetic order, the pressure changes by +0.17 and −0.16 GPa, which is a bulk modulus of 16.4 GPa. Each 1% of volume changes a by 0.18%, b by 0.45% and c by 0.36%.", "The r²SCAN+rVV10 gap changes by −1 meV when squeezed and by +1 meV when stretched, so dE/d ln V is 0.10 eV and dE/dP is −6.1 meV per GPa.", "The least direct gap changes by −1 meV when squeezed and by +1 meV when stretched, so its dE/d ln V is 0.06 eV and its dE/dP is −3.6 meV per GPa.", "The integral of the spin density's size, which is 0.40 μB per atom, changes by −0.29% when squeezed and by +0.28% when stretched, so d ln m/d ln V is 0.29.", "A slope of under 1 eV in the volume is within the method's error, so even its sign is unsure.", "Spin–orbit coupling may invert the bands, and these values, which leave it out, could then be far off.", "The remaining notes are on the crystal's structure and ground state.", "The crystal lies 32 meV per atom above another structure of this formula, one built by analogy with a form of OsCl₄, in space group Cmmm.", "By the formula's charges, its Os has four 5d electrons, and in an octahedron spin–orbit coupling usually leaves such an ion with no moment (J = 0). So the real crystal may well have no moments on Os, and no order of them. In our tests K₂OsBr₆ and Ba₂YIrO₆ kept their moments even with the coupling, though both are really non-magnetic (Warzanowski et al., doi:10.1103/PhysRevB.108.125120, 2023; and Hammerath et al., arXiv:1707.06027, 2017)."]}, "run_times": {"this_property": ["r²SCAN+rVV10 relaxation in a fixed cell, 6 runs (40 atoms, 40 k-points, spin-polarised): from 58 s (1 step) to 2.5 min (5 steps) on 16 vCPUs, summing to 11 min.", "r²SCAN+rVV10 single point with band energies, 3 runs (40 atoms, 40 k-points, bands at 74 k-points, spin-polarised): 68 s to 4.1 min each on 16 vCPUs, summing to 8.4 min.", "Together these used 5.2 vCPU-hours."]}}